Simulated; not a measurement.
{"formula": "ZrFeIrAl", "space_group": "F-43m", "property": "infrared spectrum", "method": {"name": "r²SCAN, from the harmonic vibrations at Γ and the Born charges", "program": "our DFT code", "known_error": "In our tests of r²SCAN on 200 measured infrared and Raman lines of 41 crystals, half of the frequencies were within 1.6% and nine in ten within 7%, soft ones worst, but no intensity was compared with a measurement."}, "notes": ["By symmetry, the optical modes are 3T2, seen in both Raman and infrared spectra.", "The lines are at their harmonic, transverse frequencies. Stability away from Γ wasn't calculated. Intensities are areas, averaged over directions and for a mole of the formula as it's written. A relative one has the largest as 100. Only the main shares of the kinetic energy are given.", "The values leave out spin–orbit coupling.", "The remaining notes are on the crystal's structure and ground state.", "r²SCAN puts the magnetic metals Cr, Fe and Co too low in energy beside many of their compounds, so one that has been made can seem unstable, most of all where that element is among its competing phases.", "In an intermetallic compound, boride, carbide or silicide of a transition metal, the gap in r²SCAN can be too wide as well as too narrow."], "structure": {"cell": {"a": 6.183}, "sites": [["Zr", "4a", 0, 0, 0], ["Fe", "4c", 0.25, 0.25, 0.25], ["Ir", "4d", 0.75, 0.75, 0.75], ["Al", "4b", 0.5, 0.5, 0.5]], "relaxed_in": "r²SCAN", "starting_structure": "a calculated one from the Open Quantum Materials Database"}, "values": {"infrared_active_lines": 3, "strongest_line_cm-1": 244, "its_intensity_km_per_mol": 1913, "total_intensity_km_per_mol": 2771, "highest_polar_longitudinal_frequency_cm-1": 311, "lines": [{"frequency_cm-1": 206, "symmetry": "T2", "relative_intensity": 23, "raman_active": true, "kinetic_energy": "Ir 47%, Zr 24%, Fe 23%"}, {"frequency_cm-1": 244, "symmetry": "T2", "relative_intensity": 100, "raman_active": true, "kinetic_energy": "Fe 61%, Zr 37%"}, {"frequency_cm-1": 296, "symmetry": "T2", "relative_intensity": 22, "raman_active": true, "kinetic_energy": "Al 85%"}]}, "ground_state": {"method": "r²SCAN", "program": "our DFT code", "energy_above_hull_meV_per_atom": 122, "magnetic_order": "none"}, "repeats": [{"of": "the infrared spectrum", "report": ["The force constants were calculated again, by displacements in VASP with r²SCAN, on the first calculation's structure, with no atom relaxed again. The highest mode lies at 296 cm⁻¹. The line at 244 cm⁻¹ moves to 244. The strengths weren't repeated, so the choice of the strongest line is the first calculation's. In r²SCAN the least direct gap is only 0.61 eV, and under 1 eV VASP's response needs more k-points than we give it time for.", "A value that rests on strengths which weren't repeated (here the strength of the strongest infrared line; the strength per volume of all the infrared lines; the share of the strongest infrared line in the strength of all) isn't checked by this."], "run_times": {"this_calculation": ["Our DFT code, r²SCAN DFPT Γ-point phonons with their ground state (4 atoms, 9×9×9 k-mesh): 24 s on 4 vCPUs (Intel Xeon)."]}}], "notes_on_the_results": {"notes": ["The Born charges, as means over directions and each element's atoms, are 5.14 for Zr, −3.67 for Fe, −4.39 for Ir and 2.92 for Al. A flat surface's strongest phonon polariton, at which the permittivity is −1, lies at 310 cm⁻¹, and most of its motion is that of lines of higher frequency than the one at 244 cm⁻¹."]}, "run_times": {"this_property": ["Our DFT code, r²SCAN DFPT Γ-point phonons, permittivity and Born charges with their ground state (4 atoms, 9×9×9 k-mesh, 12×12×12 k-mesh for the density and further k-points of its own for the field's response): 72 s on 4 vCPUs (Intel Xeon)."]}}